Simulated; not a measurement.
{"conductor": "NiSi2 (fluorite)", "boundary": "Σ13 (320)[001] symmetric tilt boundary", "disorientation_deg": 22.6, "series": ["The resistance of grain boundaries in NiSi2 (fluorite): symmetric tilt about [001]", "The resistance of the Σ13 (320)[001] symmetric tilt boundary in cubic conductors"], "method": "Landauer transmission at zero bias between two semi-infinite perfect crystals, from plane-wave PAW DFT in our DFT code, in r²SCAN, PBEsol and LAK (the meta-GGA of Lebeda, Aschebrock and Kümmel), all on one structure. The junction's potential comes from a slab of 387 atoms, with about 15 Å or more of each crystal, k-points that span 57 Å or more, Fermi–Dirac occupations at 300 K and no search for lower electronic states. Each crystal's potential comes from a bulk run of its own. The plane waves fade out smoothly around 480 eV in r²SCAN, 360 eV in PBEsol and 570 eV in LAK. The conductance per area, G, is averaged over the electrons' energies at 300 K, with the atoms at rest, and is summed over 486 inequivalent k-points in r²SCAN, which the program refined. With G₁ and G₂ the perfect crystals' ballistic conductances, the specific resistance is 1/G − (1/G₁ + 1/G₂)/2, a formula that takes the arriving electrons' directions to be randomised. 1 fΩ m² is 10⁻¹⁵ Ω m². In r²SCAN, PBEsol and LAK we left out the program's second self-consistent run, at 300 K and on refined k-points.", "structure_found_by": "The clean boundary is flat, ordered and at 0 K. 1,969 trials on interatomic potentials, ranked by the learned potential PET-MAD, proposed its forms, at the crystal's own composition. r²SCAN relaxed the best in a periodic bicrystal, whose boundaries are about 13 Å apart, and this is the lowest that ended soundly, or the simplest that ties with it. It was then set between two perfect crystals at r²SCAN's lattice, which were held at the offset of that bicrystal's grains, and r²SCAN relaxed the 19 Å between them again, in a slab with about 7 Å or more of each.", "tests": "On 15 ordered grain boundaries in 11 conductors, 25 Å of each crystal in the slab changed the resistance by at most 0.5%. Relaxing a region about 10 Å thicker around each of those boundaries changed its resistance by at most 2%. As a second code, SIESTA with TBtrans repeated 200 of our smaller ordered boundaries in PBEsol, on the same structures and by the same formula. Of those, 95 had a guest, and 183 were drawn at random. It gave no result on 2 more. Our DFT code's whole resistance differed from SIESTA's by a median 1.3%, and by at most 20%.", "lab_check": "We found no usable measurement of the resistance of a boundary or fault in such a compound. On elemental metals' clean boundaries this method missed its lab check, as in earlier studies, since real polycrystals resisted up to several times as much.", "results": {"r²SCAN": {"specific_resistance_fOhm_m2": 3.63, "conductance_per_fOhm_m2": 0.1821, "perfect_crystal's_ballistic_conductance_per_fOhm_m2": 0.538, "percent_of_channels_reflected": 66.2, "program's_estimate_of_the_k_sum's_error_in_the_conductance_percent": 0.8}, "PBEsol": {"specific_resistance_fOhm_m2": 3.14, "conductance_per_fOhm_m2": 0.205, "perfect_crystal's_ballistic_conductance_per_fOhm_m2": 0.574, "percent_of_channels_reflected": 64.3, "program's_estimate_of_the_k_sum's_error_in_the_conductance_percent": 0.8}, "LAK": {"specific_resistance_fOhm_m2": 3.92, "conductance_per_fOhm_m2": 0.1711, "perfect_crystal's_ballistic_conductance_per_fOhm_m2": 0.52, "percent_of_channels_reflected": 67.1, "program's_estimate_of_the_k_sum's_error_in_the_conductance_percent": 0.8}}, "range_across_methods_as_percent_of_their_mean": 22.1, "resistivity_that_one_such_boundary_across_a_line_every_10_nm_would_add_uOhm_cm": {"r²SCAN": 36.3, "PBEsol": 31.4, "LAK": 39.2}, "copper_calculated_likewise": {"boundary": "Σ5 (210)[001] symmetric tilt boundary", "specific_resistance_fOhm_m2": {"r²SCAN": 0.142, "PBEsol": 0.14, "LAK": 0.146}, "this_boundary's_over_that": {"r²SCAN": 26, "PBEsol": 22, "LAK": 27}}, "the_boundary": {"about": "In r²SCAN, for the clean boundary in the periodic bicrystal. A bond joins unlike atoms within 2.92 Å. An atom is disturbed if its neighbours lie, as a root mean square, over a tenth of the shortest bond from their places in either grain.", "lattice_constants_A": [5.386, 5.386, 5.386], "energy_J_m2": 0.961, "excess_volume_A3_per_A2": 0.32, "repeat's_area_A2": 104.6, "the_boundary's_plane_is": "no mirror or glide plane", "disturbed_atoms_per_nm2": 49.7, "net_bonds_missing_per_nm2": 8.6, "shortest_distances_A": {"bicrystal": {"Ni–Ni": 2.43, "Ni–Si": 2.22, "Si–Si": 2.36}, "bulk": {"Ni–Ni": 3.81, "Ni–Si": 2.33, "Si–Si": 2.69}}}, "its_electrons": {"method": "r²SCAN", "percent_reflected_at_0.15_eV_below_the_Fermi_level_at_it_and_0.15_eV_above": [66, 66, 65], "least_and_most_Bader_charge_e": {"between_the_crystals": {"Si": [0.2, 0.58], "Ni": [-1.06, -0.37]}, "in_the_lower_crystal": {"Si": 0.49, "Ni": -0.99}}}, "structure": {"repeat_in_the_plane_A": [[10.7722, 0.0, 0.0], [2.693, 9.7099, 0.0]], "lower_crystal": {"fills_the_heights_below_A": 3.178, "vectors_A": [[-5.3861, 0.0, 0.0], [-2.693, -9.7099, 0.0], [0.0, 3.7346, 0.7469]], "atoms_A": [["Ni", 1.356, 1.487, 4.486], ["Si", 2.703, 1.114, 6.353], ["Si", 5.396, 0.367, 10.087]]}, "atoms_between_A": [["Si", 5.398, 5.585, 3.36], ["Si", 10.783, 5.583, 3.356], ["Si", 8.085, 5.583, 3.362], ["Si", 2.701, 5.587, 3.355], ["Ni", 4.05, 7.447, 3.759], ["Ni", 9.44, 7.443, 3.755], ["Si", 5.404, 9.309, 4.111], ["Si", 10.789, 9.308, 4.114], ["Si", 8.09, 9.306, 4.106], ["Si", 2.698, 9.311, 4.11], ["Ni", 1.358, 1.469, 4.461], ["Ni", 6.743, 1.465, 4.464], ["Si", 2.706, 3.331, 4.862], ["Si", 8.09, 3.33, 4.851], ["Si", 5.393, 3.326, 4.861], ["Si", 10.778, 3.331, 4.848], ["Ni", 12.124, 5.194, 5.205], ["Ni", 6.739, 5.19, 5.22], ["Si", 2.701, 7.047, 5.621], ["Si", 8.099, 7.041, 5.624], ["Si", 5.391, 7.046, 5.625], ["Si", 10.778, 7.054, 5.63], ["Ni", 12.132, 8.92, 5.983], ["Ni", 6.755, 8.908, 5.973], ["Si", 2.715, 1.068, 6.313], ["Si", 10.789, 1.078, 6.33], ["Si", 5.4, 1.071, 6.328], ["Si", 8.086, 1.075, 6.338], ["Ni", 9.434, 2.932, 6.698], ["Ni", 4.05, 2.925, 6.728], ["Si", 2.701, 4.804, 7.073], ["Si", 10.788, 4.796, 7.085], ["Si", 5.398, 4.797, 7.094], ["Si", 8.081, 4.79, 7.104], ["Ni", 4.036, 6.649, 7.503], ["Ni", 9.438, 6.642, 7.504], ["Si", 5.394, 8.507, 7.822], ["Si", 2.697, 8.519, 7.848], ["Si", 8.085, 8.495, 7.847], ["Si", 10.778, 8.521, 7.859], ["Ni", 1.385, 0.685, 8.144], ["Ni", 6.737, 0.685, 8.165], ["Si", 10.814, 2.576, 8.549], ["Si", 8.093, 2.57, 8.585], ["Si", 5.396, 2.566, 8.601], ["Si", 2.726, 2.575, 8.611], ["Ni", 1.38, 4.437, 8.902], ["Ni", 6.733, 4.411, 8.937], ["Si", 5.334, 6.22, 9.401], ["Si", 10.739, 6.209, 9.415], ["Si", 8.124, 6.187, 9.42], ["Si", 2.73, 6.269, 9.439], ["Ni", 6.702, 8.056, 9.676], ["Ni", 12.108, 8.096, 9.699], ["Si", 5.3, 0.297, 9.954], ["Si", 2.773, 0.331, 9.985], ["Si", 10.733, 0.288, 9.985], ["Si", 8.13, 0.365, 10.07], ["Ni", 9.515, 2.229, 10.34], ["Ni", 4.091, 2.246, 10.518], ["Si", 2.598, 4.074, 10.883], ["Si", 5.486, 4.096, 10.904], ["Si", 10.917, 3.987, 10.955], ["Si", 7.955, 3.859, 11.128], ["Ni", 4.014, 5.811, 11.424], ["Ni", 9.421, 5.72, 11.413], ["Si", 8.067, 7.612, 11.54], ["Si", 10.736, 7.658, 11.549], ["Si", 5.326, 7.715, 11.558], ["Si", 2.698, 7.819, 11.638], ["Ni", 9.322, 9.512, 11.659], ["Ni", 1.379, -0.014, 11.69], ["Si", 5.777, 1.957, 12.169], ["Si", 2.46, 1.991, 12.184], ["Ni", 8.102, 1.781, 12.26], ["Si", 10.634, 1.704, 12.268], ["Si", 10.851, 9.441, 13.333], ["Si", 5.521, 9.411, 13.388], ["Si", 7.915, 9.41, 13.387], ["Ni", 6.722, 7.384, 13.417], ["Ni", 12.073, 7.517, 13.421], ["Si", 8.123, 5.525, 13.462], ["Si", 5.327, 5.535, 13.485], ["Si", 10.75, 5.583, 13.475], ["Si", 2.698, 5.642, 13.505], ["Ni", 6.75, 3.645, 13.987], ["Ni", 1.367, 3.748, 14.079], ["Si", 8.029, 1.818, 14.557], ["Si", 5.396, 1.852, 14.599], ["Si", 2.679, 1.897, 14.602], ["Si", 10.875, 1.814, 14.61], ["Ni", 1.434, -0.013, 15.141], ["Ni", 9.355, 9.641, 15.146], ["Si", 2.703, 7.846, 15.203], ["Si", 10.758, 7.771, 15.275], ["Si", 5.378, 7.752, 15.29], ["Si", 8.05, 7.721, 15.295], ["Ni", 4.044, 5.917, 15.546], ["Ni", 9.414, 5.888, 15.532], ["Si", 5.426, 4.101, 15.875], ["Si", 8.054, 4.062, 15.882], ["Si", 10.783, 4.064, 15.893], ["Si", 2.674, 4.114, 15.927], ["Ni", 9.412, 2.187, 16.358], ["Ni", 4.051, 2.245, 16.402], ["Si", 10.75, 0.311, 16.818], ["Si", 8.09, 0.327, 16.848], ["Si", 5.33, 0.335, 16.899], ["Si", 2.744, 0.344, 16.895], ["Ni", 12.106, 8.152, 17.153], ["Ni", 6.724, 8.133, 17.188], ["Si", 2.697, 6.304, 17.411], ["Si", 5.359, 6.278, 17.455], ["Si", 10.747, 6.285, 17.437], ["Si", 8.097, 6.275, 17.45], ["Ni", 1.329, 4.442, 17.828], ["Ni", 6.738, 4.433, 17.82], ["Si", 10.76, 2.585, 18.224], ["Si", 8.075, 2.584, 18.229], ["Si", 2.676, 2.6, 18.242], ["Si", 5.396, 2.596, 18.255], ["Ni", 6.732, 0.721, 18.699], ["Ni", 1.333, 0.722, 18.687], ["Si", 2.684, 8.546, 19.004], ["Si", 8.082, 8.542, 19.023], ["Si", 10.766, 8.546, 19.007], ["Si", 5.363, 8.541, 19.018], ["Ni", 4.017, 6.668, 19.332], ["Ni", 9.425, 6.674, 19.341], ["Si", 2.661, 4.828, 19.713], ["Si", 8.061, 4.825, 19.713], ["Si", 10.779, 4.825, 19.715], ["Si", 5.392, 4.826, 19.706], ["Ni", 4.028, 2.975, 20.108], ["Ni", 9.418, 2.972, 20.105], ["Si", 2.687, 1.113, 20.511], ["Si", 8.081, 1.111, 20.514], ["Si", 10.757, 1.111, 20.508], ["Si", 5.37, 1.113, 20.513], ["Ni", 6.721, 8.943, 20.866], ["Ni", 12.112, 8.941, 20.868], ["Si", 5.362, 7.076, 21.222], ["Si", 10.756, 7.077, 21.227], ["Si", 2.691, 7.074, 21.224], ["Si", 8.081, 7.076, 21.225], ["Ni", 6.721, 5.225, 21.59], ["Ni", 12.109, 5.223, 21.6]], "upper_crystal": {"fills_the_heights_above_A": 21.793, "vectors_A": [[5.3861, 0.0, 0.0], [2.693, 9.7099, 0.0], [0.0, -3.7346, 0.7469]], "atoms_A": [["Ni", 12.109, 8.223, 17.124], ["Si", 10.763, 8.596, 18.992], ["Si", 8.069, 9.343, 22.726]]}}, "run_times": ["r²SCAN relaxation between two leads, in our DFT code (261 atoms): 319 s on 32 vCPUs (AMD EPYC).", "r²SCAN transmission in our DFT code (387 atoms): 759 s on one H100.", "PBEsol transmission in our DFT code (387 atoms): 562 s on one H100.", "LAK transmission in our DFT code (387 atoms): 1,029 s on one H100."]}